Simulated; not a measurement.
{"material": "amorphous Si₅₉B₄₁ oxide", "nominal_atomic_percent": {"B": 14.67, "O": 64.22, "Si": 21.11}, "how_its_cells_were_made": "The learned potential PET-MAD-S 1.6 cooled 6 melts of about 100 atoms (starting temperature 4300 to 4500 K) at 120 K/ps, with its pressure corrected to DFT's, to 45% of their starting temperature, and then to 300 K in a few ps. VASP, in r²SCAN+rVV10 without spin, then relaxed each glass's atoms and volume at 0 K. Springs kept the hot anions from pairing. So fast a quench leaves more disorder than a real glass has, and the composition may really crystallise or unmix.", "cell": "Number 3 of 6. One cell's values scatter about the glass's.", "atoms_in_the_cell": {"B": 16, "O": 66, "Si": 21}, "structure": {"method": "A learned potential's quench, last relaxed in r²SCAN+rVV10 by our DFT code.", "cubic_cell_side_angstrom": 11.266, "positions_angstrom": {"B": [[9.17, 7.96, 6.88], [0.86, 1.69, 9.78], [5.29, 4.46, 2.84], [2.94, 3.69, 3.38], [10.16, 2.59, 3.5], [7.22, 4.33, 8.87], [8.44, 0.23, 10.88], [10.9, 6.61, 3.8], [0.5, 10.99, 5.45], [10.58, 9.91, 7.39], [0.67, 10.36, 9.26], [7.32, 4.59, 1.24], [4.81, 0.99, 3.17], [4.94, 4.7, 10.15], [8.87, 4.78, 0.3], [9.23, 0.79, 2.07]], "O": [[2.01, 7.96, 0.19], [0.66, 9.15, 2.18], [8.58, 4.01, 1.45], [4.99, 10.59, 0.36], [2.1, 7.03, 8.89], [9.42, 2.43, 4.66], [3.22, 4.72, 8.06], [9.45, 1.89, 7.32], [6.09, 0.96, 2.64], [5.56, 5.44, 3.75], [9.95, 4.86, 10.8], [0.71, 4.08, 0.98], [4.84, 6.01, 10.53], [11.17, 2.55, 10.25], [1.11, 4.84, 9.77], [7.86, 7.66, 6.75], [10.45, 7.9, 3.93], [6.49, 10.58, 4.65], [2.4, 10.46, 0.75], [5.16, 3.03, 7.05], [10.13, 1.73, 2.45], [8.54, 0.1, 3.03], [4.6, 1.54, 9.09], [10.83, 9.72, 8.71], [10.1, 6.98, 7.1], [7.48, 10.53, 10.89], [3.95, 3.82, 10.47], [0.54, 0.38, 9.65], [7.49, 5.32, 7.98], [4.02, 9.8, 4.94], [9.8, 4.37, 6.54], [3.49, 1.51, 0.18], [0.89, 5.39, 7.21], [3.24, 8.69, 2.54], [6.73, 9.71, 2.1], [0.35, 2.59, 5.97], [8.78, 0.84, 9.7], [5.71, 6.31, 6.28], [1.6, 0.48, 5.18], [1.81, 9.64, 9.42], [0.15, 10.79, 6.75], [4.05, 8.43, 9.84], [2.76, 2.52, 6.6], [4.64, 1.12, 4.52], [1.65, 8.64, 4.58], [9.56, 9.26, 6.77], [8.16, 3.36, 9.1], [3.78, 4.74, 5.52], [6.12, 7.43, 8.68], [11.12, 5.87, 4.91], [2.08, 2.2, 9.41], [2.18, 4.75, 2.98], [3.75, 0.53, 2.47], [4.99, 0.2, 6.84], [11.02, 3.64, 3.42], [11.21, 6.09, 2.58], [7.64, 5.44, 0.15], [9.12, 0.6, 0.73], [6.98, 1.36, 7.89], [11.06, 10.43, 4.41], [6.21, 8.25, 11.22], [2.33, 2.66, 4.04], [6.14, 4.31, 1.77], [4.25, 3.58, 2.96], [3.86, 7.23, 4.65], [6.02, 4.19, 9.5]], "Si": [[4.74, 5.96, 5.06], [5.04, 11.01, 5.29], [5.34, 7.5, 10.08], [1.84, 5.49, 8.5], [3.73, 3.77, 6.82], [5.41, 1.53, 7.69], [0.63, 4.61, 2.49], [10.76, 5.66, 6.47], [6.36, 9.76, 0.52], [6.99, 10.94, 3.14], [8.37, 1.86, 8.53], [0.3, 9.06, 3.75], [1.76, 2.07, 5.42], [3.7, 0.12, 0.91], [2.45, 8.24, 9.9], [10.03, 2.82, 6.13], [6.79, 6.67, 7.43], [3.56, 2.3, 10.06], [2.08, 9.02, 1.42], [3.23, 8.62, 4.17], [0.12, 4.07, 10.76]]}}, "density": {"method": "The volume that VASP's r²SCAN+rVV10 gave after the learned potential's quench.", "known_error": "It was 4% from the measured density (root mean square) in 45 oxide glasses and dense films.", "g_per_cm3": 2.11}, "thermal_conductivity": {"method": "Calculated by the harmonic theory of Allen and Feldman, in r²SCAN+rVV10 without spin, by our plane-wave PAW DFT code. That relaxed the cell's atoms again at its volume, to 0.003 eV/Å, and found its force constants by perturbation theory, at 500 eV and Γ. They were interpolated to 4×4×4 wavevectors, with the long-ranged forces of the Born charges. A mode's diffusivity sums its couplings to the others by the heat flux, and we gave that sum's delta function a Gaussian's standard deviation of 1.7 meV, which is four spacings of the lower half of the modes. The modes have Bose–Einstein statistics, and the structure is frozen at every temperature. Anharmonicity, the long free paths of sound waves, any electrons' heat and a film's interfaces are left out.", "known_error": "It usually reads low, and it failed its check on films. For about 55 bulk oxide glasses at room temperature, it gave a median 0.8 of the measured value, and 0.65 to 1.1 for eight in ten. About a quarter of those were measured as diffusivities, which we multiplied by our own heat capacities. For 19 oxide and nitride films the median was 0.8 too, but that range was 0.5 to 1.6, and it predicted the changes between one laboratory's films no better than assuming none. In–Zn and In–Ga–Zn oxides read 0.45 to 0.75, and no oxide of Hf or Zr could be checked. Other temperatures are nearly unchecked, and the cold values can be much lower still, as Si₃N₄'s was at 100 K.", "at_300_k_w_per_m_k": 0.84, "along_x_y_and_z_at_300_k_w_per_m_k": [0.789, 0.857, 0.874], "by_temperature_w_per_m_k": {"100 K": 0.432, "150 K": 0.586, "200 K": 0.696, "250 K": 0.777, "300 K": 0.84, "400 K": 0.931, "500 K": 0.992, "600 K": 1.03}}, "dielectric_response": {"method": "Perturbation theory in r²SCAN+rVV10 by our DFT code, on a shifted 2×2×2 mesh, with the ions' part from the harmonic modes at Γ. One soft mode can dominate that part in a cell.", "known_error": "These weren't themselves checked against measurements. In 356 oxide cells both constants were a median 2% above those of a method in VASP, whose static constant erred by about 25% against measured oxides. That one was 1.6 to 1.8 times too high for five of nine films with much La or Zr, and only 0.4 to 0.6 of the four highest measured constants, those of Nb₂O₅, SrTa₂O₆, LaLuO₃ and a bismuth borate.", "electronic_dielectric_constant": 2.16, "static_dielectric_constant": 3.67, "mean_born_charges_e": {"B": 2.25, "O": -1.58, "Si": 3.26}}, "run_times": ["r²SCAN+rVV10 relaxation, perturbation theory with a field and Allen–Feldman sums in our DFT code (103 atoms): 393 s on 16 vCPUs (AMD EPYC)."]}